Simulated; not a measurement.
{"formula": "C12H12CuN2O6", "space_group": "Cc", "property": "altermagnetism and spin splitting", "method": {"name": "r²SCAN+rVV10", "program": "dft", "known_error": "Its classing of a given order agreed with a second analysis for all 137 antiferromagnets in our tests, and r²SCAN overstated the largest splitting by 40% in the one metal that we set against photoemission (Yang et al., arXiv:2405.12575)."}, "notes": ["These values belong to the calculated collinear order, which may well not be the real one, and another order would have others.", "The remaining notes are on the crystal's structure and ground state.", "r²SCAN binds monovalent Cu in oxides too weakly against divalent Cu and the metal, by about 0.1 eV for each Cu atom in our test against measurement. So it makes Cu₂O unstable against CuO and Cu, though the real one is stable.", "Without a U, the gap in r²SCAN+rVV10 of a compound with moments on an open d shell can be several times too narrow.", "r²SCAN+rVV10 can choose the wrong magnetic order, or give one to a crystal that really has none."], "caution": "The crystal's structure or ground state is in some doubt; see the notes after the results.", "values": {"is_altermagnet": true, "largest_spin_moment_within_a_sphere_μB": 0.66, "wave_type": "d", "mean_splitting_in_the_top_1_eV_of_filled_states_eV": 0.001, "mean_splitting_in_the_bottom_1_eV_of_empty_states_eV": 0.0, "largest_splitting_in_those_filled_states_eV": 0.019, "is_clearly_below_other_sorts_of_order": false, "best_other_order_less_best_altermagnet_meV_per_magnetic_atom": 0.0}, "structure": {"cell": {"a": 4.819, "b": 25.179, "c": 10.649, "beta": 96.13}, "sites": [["N", "4a", 0, 0.0564, 0], ["N", "4a", 0.1851, 0.3246, 0.2805], ["H", "4a", 0.0426, 0.463, 0.7205], ["H", "4a", 0.2049, 0.3669, 0.784], ["H", "4a", 0.1995, 0.4983, 0.4351], ["H", "4a", 0.2347, 0.2755, 0.8062], ["H", "4a", 0.2943, 0.1363, 0.5688], ["H", "4a", 0.2994, 0.2522, 0.0278], ["H", "4a", 0.3233, 0.105, 0.0742], ["H", "4a", 0.422, 0.1362, 0.4413], ["H", "4a", 0.4071, 0.3731, 0.9067], ["H", "4a", 0.3855, 0.4303, 0.0806], ["H", "4a", 0.405, 0.1908, 0.9094], ["H", "4a", 0.4477, 0.335, 0.1427], ["Cu", "4a", 0.3384, 0.3859, 0.3845], ["C", "4a", 0.0059, 0.2314, 0.1588], ["C", "4a", 0.2079, 0.263, 0.1124], ["C", "4a", 0.2304, 0.0223, 0.662], ["C", "4a", 0.232, 0.0659, 0.0785], ["C", "4a", 0.2916, 0.3093, 0.1756], ["C", "4a", 0.3525, 0.0666, 0.7452], ["C", "4a", 0.354, 0.0276, 0.1599], ["C", "4a", 0.3825, 0.4919, 0.5011], ["C", "4a", 0.3954, 0.2523, 0.7681], ["C", "4a", 0.3984, 0.3179, 0.59], ["C", "4a", 0.4892, 0.4683, 0.0815], ["C", "4a", 0.4902, 0.2057, 0.8262], ["O", "4a", 0.0212, 0.1699, 0.9937], ["O", "4a", 0.1073, 0.4392, 0.2882], ["O", "4a", 0.2029, 0.1057, 0.7632], ["O", "4a", 0.1987, 0.3426, 0.6268], ["O", "4a", 0.2169, 0.3812, 0.8698], ["O", "4a", 0.2513, 0.145, 0.4806]], "relaxed_in": "r²SCAN+rVV10", "starting_structure": "a measured one from the Crystallography Open Database"}, "ground_state": {"method": "r²SCAN+rVV10", "program": "dft", "energy_above_hull_meV_per_atom": 203, "magnetic_order": "antiferromagnetic", "kind_of_order_is_decided_in_this_method": false}, "notes_on_the_results": {"notes": ["In the calculated order, spins are parallel out to 4.82 Å, and opposed in all of the Cu–Cu pairs at 7.83 Å and in all at 8.85 Å. The real crystal's pattern can be another.", "It is an altermagnet, of d-wave type. No translation or inversion takes one spin's atoms to the other's, but a glide reflection does. So the two spins' bands are split, with a sign that changes across two surfaces through Γ. Of the orders that were searched, the best that isn't an altermagnet lies within 0.5 meV per Cu of it, which is too close to rank. That compares the best order of each sort on the structure and k-points of the search's rougher runs, and so leaves out what each gains by relaxing. The two oppose about the same shares of the near pairs of spins, so a list of orders by those shares may show them as one. An order that alternates from cell to cell is no altermagnet. For each of the 5 distinct ways to double the cell, the one that is most like this order was also run, with no atom moved from this order's own relaxed structure. The lowest of those, which alternates across the (010) planes, lies within 0.5 meV per Cu of it, which is too close to rank. The energy that is given for the best other order counts the lowest of the doubled cells too.", "The splittings leave out spin–orbit coupling, and are between each band and the same band of the other spin at its k-point. A mean splitting is over a mesh of 251 k-points that is skewed to keep off the planes where symmetry allows no splitting. The largest splitting found in the top 1 eV of the filled states is 0.019 eV, between −1.01 and −0.99 eV from the valence top, at the zone-boundary point k = (0.5, 0.5, 0). Bands are paired in order of energy, which understates a splitting where they cross. Here k is in the reciprocal axes of the conventional cell.", "The remaining notes are on the crystal's structure and ground state.", "Its volume ends 5% smaller than in the measured structure from which it began.", "The magnetic order is undecided, since the lowest states are too close to rank with confidence.", "The gap depends on the order: in r²SCAN+rVV10 and on the same k-points, another state, with a net moment of 1.0 μB per formula unit, has a gap that is 0.07 eV narrower."]}, "run_times": {"this_property": ["r²SCAN+rVV10 single point with band energies (66 atoms, 81 k-points, bands at 125 k-points, spin-polarised): 4.5 min on 16 vCPUs (AMD EPYC).", "r²SCAN+rVV10 single point, 6 runs (spin-polarised): from 58 s to 75 s (both of those: 132 atoms, 24 k-points) on 16 vCPUs (AMD EPYC), summing to 7.0 min.", "Together these used 3.0 vCPU-hours."]}}